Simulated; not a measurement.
{"formula": "W5Mo", "space_group": "C2/m", "property": "plasma frequency and Fermi velocity", "method": {"name": "r²SCAN", "program": "The DFT code and BoltzTraP2 26.3.1", "known_error": "In our tests on 28 metals, its plasma frequencies missed the measured ones by 13% in the median and were mostly too high, most of all in the magnets Fe and FeSn, at 1.7 and 2.6 times the measured."}, "notes": ["BoltzTraP2 interpolated the bands from 15806 irreducible k-points. The sums over the Fermi surface are at 300 K, without spin–orbit coupling. The plasma frequency is Drude's, unscreened. All electrons are taken to have one mean free path λ, which isn't calculated. Correlations that make electrons heavier are left out."], "values": {"plasma_frequency_eV": 7.23, "rms_fermi_velocity_1e5_m_per_s": 8.9, "resistivity_times_mean_free_path_1e-16_ohm_m2": 8.9, "lowest_plasma_frequency_eV": 7.15, "highest_plasma_frequency_eV": 7.32, "resistivity_times_mean_free_path_along_best_axis_1e-16_ohm_m2": 8.57, "resistivity_times_mean_free_path_along_worst_axis_1e-16_ohm_m2": 9.1}, "structure": {"cell": {"a": 10.012, "b": 3.165, "c": 6.332, "beta": 108.42}, "sites": [["W", "2a", 0, 0, 0], ["W", "4i", 0.3332, 0, 0.1669], ["W", "4i", 0.3336, 0, 0.6665], ["Mo", "2c", 0, 0, 0.5]], "relaxed_in": "r²SCAN", "starting_structure": "a calculated one from the Alexandria database"}, "ground_state": {"method": "r²SCAN", "program": "dft", "energy_above_hull_meV_per_atom": 8, "magnetic_order": "none"}, "notes_on_the_results": {"notes": ["The plasma frequency is 7.32 eV at 8° from [101], 7.23 along b and 7.15 at 18° from [10−1], with a root mean square of 7.23. On their own k-mesh, these sums have 0.40 states per eV and atom at the Fermi level.", "The resistivity times λ is 8.57 × 10⁻¹⁶ Ω m² at 10° from the normal to the bc plane, 9.04 along b and 9.10 at 10° from c, with a harmonic mean of 8.90."]}, "run_times": {"this_property": ["r²SCAN single point with band energies, 20 runs (6 atoms, 540 k-points): from 7 s (bands at 248 k-points) to 50 s (bands at 1,580 k-points) on 16 vCPUs (Intel Xeon), summing to 6.3 min.", "BoltzTraP2, band interpolation and Boltzmann transport, 3 runs (6 atoms, 8 bands): from 10 s (248 irreducible k-points) to 30 s (1,679 irreducible k-points) on 4 vCPUs, summing to 51 s.", "BoltzTraP2, band interpolation and Boltzmann transport, 2 runs (6 atoms, 8 bands): 56 s (4,606 irreducible k-points) and 15 min (15,806 irreducible k-points) on 32 vCPUs (Intel Xeon).", "Together these used 10 vCPU-hours."]}}